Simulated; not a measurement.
{"formula": "ThOSe", "space_group": "P4/nmm", "property": "relaxed structure and ground state", "method": {"name": "MS2", "program": "VASP 6.6.1", "in_general": "The crystal is relaxed with density functional theory in VASP, a plane-wave PAW code, using MS2, a meta-GGA functional, with spin. DFT starts from a learned potential's guess (PET-MAD or PET-OMat) where that lies near the starting structure, and from the starting structure too where the guess goes far. A few collinear magnetic orders are tried wherever a moment survives, and the relaxation keeps the starting symmetry unless such an order lowers it. All this is at 0 K, for perfectly ordered crystals, without zero-point energy, spin–orbit coupling, a Hubbard U or long-range dispersion forces. VASP gives the energies, forces and stresses, and our own optimiser moves the atoms and the cell, with the stress corrected for the finite cutoff. In our tests, runs on one structure settled in states up to 0.17 eV per atom apart, and volumes were up to 8% too small."}, "notes": ["Thorium has no stable isotope, so this crystal is radioactive."], "values": {"volume_Å3_per_atom": 18.81, "density_g_per_cm3": 9.62, "formation_energy_eV_per_atom": -2.99, "band_gap_eV": 0.94, "least_direct_gap_eV": 0.94, "magnetic_order": "none"}, "structure": {"origin_choice": 2, "cell": {"a": 4.012, "c": 7.013}, "sites": [["Th", "2c", 0.25, 0.25, 0.1881], ["O", "2a", 0.75, 0.25, 0], ["Se", "2c", 0.25, 0.25, 0.6361]], "relaxed_in": "MS2", "starting_structure": "a measured one from the Crystallography Open Database", "before_relaxation": {"space_group": "P4/nmm", "origin_choice": 2, "cell": {"a": 4.018, "c": 7.02}, "sites": [["Th", "2c", 0.25, 0.25, 0.1896], ["O", "2a", 0.75, 0.25, 0], ["Se", "2c", 0.25, 0.25, 0.6367]]}}, "measured": ["Measured at 100 K: a = 4.018 Å and c = 7.020 Å (Koscielski et al., Inorganic Chemistry, 2012; COD 4329800). The relaxed volume is 0.4% smaller. In the measured cell, the relaxed fractional coordinates put every atom within 0.02 Å of its measured place."], "notes_on_the_results": {"notes": ["Relaxed ThOSe: space group P4/nmm, 6 atoms in the primitive cell, 18.81 Å³ per atom, 9.62 g/cm³", "Neighbours: Th has 4 O at 2.40 Å and 5 Se (4 at 3.09 and 1 at 3.14 Å) [1 more Se at 3.87 Å]. O has 4 Th at 2.40 Å. Se has 5 Th (4 at 3.09 and 1 at 3.14 Å). The shortest Th–Th distance is 3.87 Å.", "Formation energy: −2.990 eV per atom, from fcc Th (space group Fm-3m), O₂ molecules and trigonal Se (space group P3_121).", "Magnetism: no moments survive from a start with parallel spins.", "Band gap (MS2): 0.94 eV, direct, at Γ."]}, "run_times": {"this_calculation": ["VASP, MS2 single point, 3 runs (6 atoms): from 53 s (192 k-points) to 65 s (75 k-points, spin-polarised, light settings) on 4 vCPUs, summing to 2.9 min.", "The learned potential PET-OMat, finite-difference Hessian to precondition DFT's relaxation, 2 runs (6 atoms): 9 s each on 4 vCPUs (AMD EPYC).", "VASP, MS2 relaxation, 2 runs (6 atoms): 95 s (96 k-points, 3 steps) and 2.1 min (75 k-points, 4 steps) on 4 vCPUs.", "VASP, MS2 single point with band energies (6 atoms, 192 k-points, bands at 126 k-points): 3.5 min on 4 vCPUs (Intel Xeon).", "Together these used 42 vCPU-minutes."]}}